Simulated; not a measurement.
{"formula": "Ni4FeS4", "space_group": "I-42m", "property": "magnetocrystalline anisotropy and orbital moments", "method": {"name": "r²SCAN with spin–orbit coupling, in the projected form, by second variation, summed by tetrahedra", "program": "dft", "known_error": "On 20 ferromagnetic metals in our tests, given their measured structures and orders, it had the measured easy direction for 16 and the anisotropy constant within a factor of two for 10, but another order can reverse its sign. r²SCAN has no unique form for spins that can tilt. On 60 random magnets with small cells, in the DFT code but with smearing, older PAW data and coarser k-meshes, the spin–orbit part in its multicollinear form, which we trust less, differed from the projected form's by a median of 21%, and had the other sign for 6. In the projected form, second variation came within 10% of self-consistent runs for 56 of the 58 of those that had both."}, "notes": ["The anisotropy is for 0 K, and includes the dipolar energy. We haven't tested the orbital moments against measurements.", "The remaining notes are on the crystal's structure and ground state.", "r²SCAN can give a metal moments that are too large, or that the real one lacks, and can choose the wrong order."], "values": {"anisotropy_constant_MJ_per_m3": -0.31, "anisotropy_energy_meV_per_magnetic_atom": -0.087, "easy_plane_at_right_angles_to": "c", "direction_is_clear_of_the_k_point_error": true, "orbital_moments_μB": {"spins along c": {"Ni1": 0.056, "Ni2": 0.057, "Fe": 0.017, "S": -0.004}, "spins along a": {"Ni1": 0.052, "Ni2": 0.058, "Fe": 0.019, "S": -0.003}}}, "structure": {"cell": {"a": 5.131, "c": 10.215}, "sites": [["Ni", "4c", 0, 0.5, 0], ["Ni", "4e", 0, 0, 0.2513], ["Fe", "2a", 0, 0, 0], ["S", "8i", 0.2495, 0.2495, 0.3738]], "relaxed_in": "r²SCAN", "starting_structure": "a calculated one from the Open Quantum Materials Database"}, "ground_state": {"method": "r²SCAN", "program": "dft", "energy_above_hull_meV_per_atom": 56, "magnetic_order": "ferrimagnetic"}, "notes_on_the_results": {"notes": ["In the calculated order, spins are opposed in all of the Fe–Ni2 pairs at 2.57 Å and in none of the Ni2–Ni2 pairs at 3.63 Å. An element's sites are numbered as they come in the structure. The real crystal's pattern can be another.", "Spin–orbit coupling is added to the collinear state by second variation. In r²SCAN the spin moments within atomic spheres are Ni1 −0.50, Ni2 −0.58, Fe 2.56, S −0.06 μB. The magnetic atoms are taken to be those of Ni2 and Fe.", "The spins lie in the plane at right angles to c. Along c they cost 0.087 meV per magnetic atom more, so K = −0.312 MJ/m³, to within about 0.060 from the k-points and how they are summed.", "In meV per magnetic atom, the energy along a less that along c is made of −0.052 from spin–orbit coupling in second variation with smearing, −0.034 from removing the smearing and −0.002 from the dipolar fields between the atoms (without a sample's shape). Half the change in each element's spin–orbit energy is Ni −0.057, Fe +0.001, S +0.006. That splits what two elements cause together equally between them, and would add up to the first part if second order were exact. The shares leave out what removing the smearing adds, so they are at best a rough guide to which element causes the anisotropy.", "Orbital moments are means over a site's atoms, projected on orthogonalised (Löwdin) atomic orbitals, in second variation, and positive where parallel to the atom's spin.", "The dipolar part is summed over the spin density of the run without spin–orbit coupling. It leaves out each atom's field on itself, taking an atom to be all the points that lie nearest to it.", "In its projected form, r²SCAN sees the spin density only along the direction that is being tested, so a tilt of the spins away from that direction has no exchange field.", "The finest k-mesh has 11,664 points. The directions' energies are summed on it by tetrahedra, which have no smearing but converge more slowly with the k-mesh. The density, the spin and orbital moments and the elements' shares have a Gaussian smearing of 0.1 eV. The PAW data and the cutoff, of 561 eV, are the defaults of the DFT code."]}, "run_times": {"this_property": ["r²SCAN single point (9 atoms, 432 k-points, spin-polarised): 98 s on 4 vCPUs (Intel Xeon).", "NumPy and SciPy, dipolar sum over the spin density: 13 s on 4 vCPUs (Intel Xeon).", "r²SCAN single point with force-theorem magnetic anisotropy, continued from the converged state, 2 runs (9 atoms, 432 k-points, spin-polarised): 14 min (3,456-point k-mesh for the non-self-consistent bands) and 24 min (11,664-point k-mesh for the non-self-consistent bands) on 4 vCPUs (Intel Xeon).", "Together these used 2.6 vCPU-hours."]}}